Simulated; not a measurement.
{"formula": "C8H12BClN4Se2Zn", "space_group": "P-1", "property": "effective masses", "method": {"name": "r²SCAN+rVV10 without spin–orbit coupling or phonons, as the bare bands' conductivity masses, averaged over each edge's carriers at 300 K", "program": "The DFT code and BoltzTraP2 26.3.1"}, "notes": ["A carrier's mass is the harmonic mean over directions.", "The distance to the next band is the least at one k-point, among the states within 0.1 eV of the edge.", "A density-of-states mass gives the effective density of states at 300 K, and can lie under the conductivity mass where a band isn't parabolic.", "Coordinates of k are in the reciprocal axes of the conventional cell.", "The remaining notes are on the crystal's structure and ground state.", "In a crystal of molecules, the gap in r²SCAN+rVV10 was typically 35 to 45% narrower than by G₀W₀ in our tests."], "caution": "Some of these results are doubtful; see the notes after them.", "structure": {"cell": {"a": 7.394, "b": 8.295, "c": 11.631, "alpha": 71.59, "beta": 78.37, "gamma": 71.43}, "sites": [["Zn", "2i", 0.0967, 0.0759, 0.3295], ["B", "2i", 0.4837, 0.0779, 0.7467], ["C", "2i", 0.2182, 0.717, -0.0078], ["C", "2i", 0.3009, 0.3622, 0.6016], ["C", "2i", 0.3013, 0.4385, 0.4798], ["C", "2i", 0.3241, 0.8177, 0.1416], ["C", "2i", 0.3692, 0.2162, 0.9284], ["C", "2i", 0.4483, 0.7985, 0.4891], ["C", "2i", 0.448, 0.2709, 0.9999], ["C", "2i", 0.4879, 0.6323, 0.7059], ["N", "2i", 0.3606, 0.751, 0.0445], ["N", "2i", 0.4573, 0.2153, 0.6206], ["N", "2i", 0.4585, 0.3367, 0.4244], ["N", "2i", 0.4889, 0.8383, 0.1594], ["H", "2i", 0.1401, 0.6338, 0.0628], ["H", "2i", 0.1186, 0.8413, 0.9497], ["H", "2i", 0.2005, 0.4002, 0.6759], ["H", "2i", 0.2061, 0.5543, 0.4272], ["H", "2i", 0.2247, 0.2098, 0.9326], ["H", "2i", 0.2915, 0.6481, -0.0766], ["H", "2i", 0.3418, 0.0262, 0.7833], ["H", "2i", 0.449, 0.7575, 0.7291], ["H", "2i", 0.3858, 0.3186, 0.0791], ["H", "2i", 0.3774, 0.0461, 0.2627], ["H", "2i", 0.3877, 0.4571, 0.249], ["H", "2i", 0.3661, 0.5758, 0.7341], ["Se", "2i", 0.0813, 0.8628, 0.2305], ["Se", "2i", 0.2335, 0.9791, 0.5226], ["Cl", "2i", 0.0362, 0.3592, 0.2234]], "relaxed_in": "r²SCAN+rVV10", "starting_structure": "a measured one from the Crystallography Open Database"}, "values": {"electron_mass_mₑ": 2.1, "electron_masses_by_direction_mₑ": {"at 17° from [1−10]": 1.2, "at 13° from [110]": 2.0, "at 7° from the normal to the ab plane": 9.9}, "electron_density_of_states_mass_mₑ": 2.0, "effective_density_of_conduction_states_at_300_K_per_cm3": 7.3e+19, "conduction_bottom_at": "Γ", "distance_to_the_next_conduction_band_eV": 0.13, "hole_mass_mₑ": 4.1, "hole_masses_by_direction_mₑ": {"at 7° from [1−10]": 2.5, "at 4° from [110]": 4.5, "at 6° from the normal to the ab plane": 9.8}, "hole_density_of_states_mass_mₑ": 3.3, "effective_density_of_valence_states_at_300_K_per_cm3": 1.5e+20, "valence_top_at": "zone-boundary point k = (0.5, 0, 0)", "distance_to_the_next_valence_band_eV": 0.13}, "ground_state": {"method": "r²SCAN+rVV10", "program": "dft", "energy_above_hull_meV_per_atom": 253, "magnetic_order": "none"}, "notes_on_the_results": {"notes": ["The remaining notes are on the crystal's structure and ground state.", "Its volume ends 6% smaller than in the measured structure from which it began. The calculation leaves out thermal and zero-point expansion."], "on_the_method": {"known_error": "We have no test on crystals of molecules or on bands as narrow as its holes', whose masses depend strongly on the functional, and whose real carriers often hop as small polarons."}}, "run_times": {"this_property": ["r²SCAN+rVV10 single point with band energies, 5 runs (58 atoms, 18 k-points): from 49 s (bands at 98 k-points) to 1.8 min (bands at 320 k-points) on 16 vCPUs (Intel Xeon), summing to 5.8 min.", "BoltzTraP2, band interpolation and Boltzmann transport (58 atoms, 8 bands, 397 irreducible k-points): 6 s on 4 vCPUs (AMD EPYC).", "Together these used 93 vCPU-minutes."]}}